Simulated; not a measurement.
{"formula": "BiSb7Te12", "space_group": "C2/m", "property": "point defect", "of": {"defect": "Sb on Bi's site"}, "method": {"name": "r²SCAN+rVV10 supercell at one k-point, searched from several starting structures in PBEsol, corrected for its size, and set against HSE06's band edges", "program": "VASP 6.6.1, with our DFT code for the band edges and the permittivity, and pydefect 0.10.1 for the correction", "known_error": "This sort of defect wasn't checked systematically, but donors' levels deeper than 0.1 eV were 0.4 eV from measured ones on average, and anion vacancies' 0.6 eV; formation energies were 0.5 eV off for Schottky and Frenkel pairs, nearly all in halides, and a like calculation of neutral oxygen vacancies was 0.8 eV off."}, "notes": ["An electron that might trap itself beside it wasn't sought. Only the nearest neighbours are listed, so longer bonds may be left out.", "The remaining notes are on the crystal's structure and ground state.", "The ground state's band edges weren't searched for again with spin–orbit coupling, so its gap with that may be too wide. The ground state's two gaps alone don't show whether spin–orbit coupling has inverted the bands.", "Without spin–orbit coupling, the gap in r²SCAN+rVV10 of a compound of Pb, Bi or Po can be far wider than the real one, as it is in PbTe and Bi₂Te₃.", "With spin–orbit coupling a gap in r²SCAN+rVV10 is usually too narrow, unless the bands are inverted, so it needn't be nearer the real one than the gap without."], "caution": "Some of these results are doubtful; see the notes after them.", "structure": {"cell": {"a": 14.898, "b": 17.192, "c": 11.474, "beta": 115.62}, "sites": [["Bi", "4i", 0.1035, 0, 0.8066], ["Sb", "4i", 0.3949, 0, 0.1879], ["Sb", "8j", 0.1004, 0.2498, 0.8055], ["Sb", "8j", 0.146, 0.375, 0.1919], ["Sb", "8j", 0.1477, 0.1257, 0.1908], ["Te", "2a", 0, 0, 0], ["Te", "2b", 0, 0.5, 0], ["Te", "4g", 0, 0.2499, 0], ["Te", "4i", 0.2198, 0, 0.6411], ["Te", "4i", 0.2852, 0, 0.3531], ["Te", "8j", 0.0341, 0.3754, 0.3547], ["Te", "8j", 0.0393, 0.1284, 0.3591], ["Te", "8j", 0.215, 0.2503, 0.6455], ["Te", "8j", 0.2491, 0.3741, -0.0004]], "relaxed_in": "r²SCAN+rVV10", "starting_structure": "an ordered model of a disordered alloy, made by putting other elements into a structure from the Materials Project or the Crystallography Open Database and relaxing it with the learned potential PET-OMat"}, "values": {"host_band_gap_eV": 0.48, "stable_charges": [0], "transition_levels": [], "formation_energy_with_fermi_level_at_valence_band_top_eV": {"0": -0.13}, "formation_energy_with_fermi_level_in_mid_gap_eV": -0.13, "growth_for_these_energies": {"favours_the_defect": "most", "chemical_potentials_from_elements_at_0_K_eV": {"Sb": 0.0, "Bi": -0.45}, "in_equilibrium_with": ["solid Sb₂Te₃ from the Materials Project"]}, "opposite_growth": {"chemical_potentials_from_elements_at_0_K_eV": {"Sb": -0.34, "Bi": -0.66}, "in_equilibrium_with": ["solid BiSb₃Te₆ from the Materials Project"], "adds_to_formation_energy_eV": 0.13}}, "ground_state": {"method": "r²SCAN+rVV10", "program": "our DFT code", "energy_above_hull_meV_per_atom": 0, "magnetic_order": "none"}, "notes_on_the_results": {"notes": ["Its formation energy is below zero at every Fermi level, so either the crystal takes up this defect in bulk, or a competing phase that would limit it isn't listed.", "Charges from +2 to −2 were calculated, in a supercell of 80 atoms whose images lie 13.7 Å apart. There, at one mean-value k-point, away from Γ, VASP relaxed 15 defect structures with PBEsol, and then, with r²SCAN+rVV10, the best at each charge that the defect held. A relaxation stops, often at its first step in the second functional, once it is predicted to gain under 4 meV more in the first or 8 meV in the second, and that gain is counted. One that runs out of steps may have up to 50 meV left. The size correction (after Kumagai and Oba) uses a static permittivity of 24 to over 200 by axis, from our DFT code's perturbation theory with r²SCAN. That functional gives this crystal a direct gap of only 0.34 eV, so the permittivity is a rough one, from a coarse k-mesh that avoids the points of high symmetry.", "Aligned by the mean electrostatic potential, HSE06's valence-band top lies 0.12 eV below r²SCAN+rVV10's, and its conduction-band bottom 0.05 eV above r²SCAN+rVV10's, whose gap is 0.31 eV with the supercell's settings. These values leave out spin–orbit coupling, which narrows the ground state's gap by 0.14 eV. Unless it is said below, a deep level stays put while those edges move, so its depth changes by that edge's shift.", "The defect is neutral at every Fermi level, with no level in the gap.", "At a charge of 0, it has 6 Te at 3.00 to 3.16 Å, where Bi had 6 Te at 3.07 to 3.20 Å."]}, "run_times": {"this_property": ["Our DFT code, r²SCAN single point (40 atoms, 8 k-points): 31 s on 4 vCPUs (Intel Xeon).", "Our DFT code, r²SCAN single point (40 atoms, 36 k-points): 30 s on 16 vCPUs (AMD EPYC).", "Our DFT code, r²SCAN single point with band energies, 4 runs (40 atoms, 3×3×3 k-mesh): from 37 s (bands at 30 k-points) to 77 s (bands at 59 k-points) on 16 vCPUs (AMD EPYC), summing to 3.2 min.", "Our DFT code, r²SCAN single point with band energies (40 atoms, 18 k-points, bands at 4 k-points): 75 s on 4 vCPUs (Intel Xeon 6975P-C).", "Our DFT code, HSE06 single point with band energies (40 atoms, 4 k-points, bands at 5 k-points): 10 min on 32 vCPUs (AMD EPYC).", "Our DFT code, r²SCAN DFPT permittivity and Born charges with their ground state (40 atoms, 9 k-points): 3.4 min on one H100 GPU.", "Our DFT code, r²SCAN DFPT Γ-point phonons with their ground state (40 atoms, 9 k-points): 11 s on one H100 GPU.", "pydefect, finite-size charge corrections, 12 runs: 3 to 5 s each on 4 vCPUs (AMD EPYC), summing to 46 s.", "Its runs, timed or not, include those on the perfect crystal, and any on an element, but not those behind its hull of competing phases."]}}